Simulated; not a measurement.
{"formula": "CaCuP2O7", "space_group": "P-1", "property": "magnetic ground state among collinear orders", "method": {"name": "r²SCAN", "program": "dft", "known_error": "On insulators without a U in our tests, it told rightly whether a magnet has a net moment or is an antiferromagnet in 124 of 135, missed measured ordered moments by 0.4 μB on average, and gave an order to 9 of 22 that really have none. Its competing phases and elements may have used any of our builds. Put on one zero, their energies agreed within 0.13 meV per atom in nine of ten, but about one magnetic run in fifty ended in another state."}, "notes": ["The moments are spins alone, and a site's is that within a sphere whose radius is about 0.4 of its atom's shortest bond.", "A label such as O1 counts that element's sites, in the structure's order."], "caution": "Some of these results are doubtful; see the notes after them.", "values": {"magnetic_order": "antiferromagnetic", "kind_of_order_is_decided_in_this_method": true, "net_moment_μB_per_formula_unit": 0.0, "site_moments_μB": {"Cu": [0.73, -0.73], "O1": [0.04, -0.04], "O4": [0.04, -0.04], "O5": [0.04, -0.04], "O6": [0.04, -0.04]}, "list_of_orders": [{"order": "the ground state's order (spins opposed in none of the Cu–Cu pairs at 3.75 Å, all at 4.90 Å, none at 5.24 Å and all at 5.35 Å)", "energy_meV_per_magnetic_atom": -9.6}, {"order": "spins opposed in all of the Cu–Cu pairs at 3.75 Å, all at 4.90 Å, none at 5.24 Å and none at 5.35 Å", "energy_meV_per_magnetic_atom": -9.4}, {"order": "spins opposed in none of the Cu–Cu pairs at 3.75 Å, none at 4.90 Å, all at 5.24 Å and all at 5.35 Å", "energy_meV_per_magnetic_atom": -9.4}, {"order": "spins opposed in all of the Cu–Cu pairs at 3.75 Å, none at 4.90 Å, all at 5.24 Å and none at 5.35 Å", "energy_meV_per_magnetic_atom": -9.2}, {"order": "parallel spins", "energy_meV_per_magnetic_atom": 0}]}, "structure": {"cell": {"a": 6.209, "b": 6.375, "c": 7.057, "alpha": 68.24, "beta": 85.91, "gamma": 82.38}, "sites": [["Ca", "2i", 0.1528, 0.2259, 0.3589], ["Cu", "2i", 0.3386, 0.3968, 0.7448], ["P", "2i", 0.1589, 0.7359, 0.2363], ["P", "2i", 0.3692, 0.8633, 0.827], ["O", "2i", 0.0225, 0.4032, 0.769], ["O", "2i", 0.0904, 0.8883, 0.3533], ["O", "2i", 0.2163, 0.8946, 0.0113], ["O", "2i", 0.2593, 0.7152, 0.7453], ["O", "2i", 0.3651, 0.1095, 0.673], ["O", "2i", 0.3556, 0.5595, 0.3208], ["O", "2i", 0.407, 0.239, 0.0923]], "relaxed_in": "r²SCAN", "starting_structure": "a calculated one from the Alexandria database"}, "ground_state": {"method": "r²SCAN", "program": "dft", "energy_above_hull_meV_per_atom": 24}, "notes_on_the_results": {"notes": ["By their coarse meshes of k-points, the list's energies can be several meV off.", "The crystal lies 24 meV per atom above another structure of this formula, a measured one (COD 1001428) in space group P2_1/c.", "Spins are parallel out to 3.75 Å, and opposed in all of the Cu–Cu pairs at 4.90 Å and in none at 5.24 Å. The spins form alternating (111) layers, 4.4 Å apart.", "This is the lowest state found from 17 collinear starts. The list's distances and energies, per Cu, are from rougher runs with fewer k-points, on the structure relaxed from parallel spins. With the full k-points, and relaxed only where that promised a gain, this state lies 9.6 meV per Cu below parallel spins. Relaxing this order promised next to no gain, so its structure is the one to which the parallel start relaxed. The list leaves out further states, from −6.5 up.", "Without a U, the gap in r²SCAN of a compound with moments on an open d shell can be several times too narrow."]}}